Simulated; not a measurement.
{"formula": "SrIrO3", "space_group": "C2/c", "property": "vacancy", "of": {"defect": "O vacancy", "site": ["O", "8f", 0.231, 0.2644, 0.2646], "charge": 0}, "method": {"name": "r²SCAN supercell, relaxed in a fixed cell", "program": "dft", "known_error": "In 25 pure metals the vacancy's energy was 0.3 eV from the measured one on average and up to 1.1 eV off, and O's in twelve oxides 0.8 eV and up to 1.9; no alloy or metallic compound was checked, and of magnetic compounds only two oxides, whose O vacancies were 0.3 and 0.9 eV too high."}, "notes": ["It is in a ferromagnetic supercell of 90 atoms that repeats every 9.6 Å.", "In the compound the chemical potential of O is at most its element's, and wherever it is lower, the vacancy costs less by as much.", "An element's sites are numbered in the order in which the structure lists them.", "The values leave out spin–orbit coupling.", "The remaining notes are on the crystal's structure and ground state.", "A real form can lie above another if it is made at high pressure or temperature. DFT can also misrank two forms, as r²SCAN puts rutile above anatase, and hcp Co above bcc.", "Without a U, r²SCAN can turn an insulating oxide or halide with moments into a metal.", "r²SCAN can give a metal moments that are too large, or that the real one lacks, and can choose the wrong order."], "caution": "The crystal's structure or ground state is in some doubt; see the notes after the results.", "values": {"formation_energy_with_its_atom_put_in_its_element_eV": 2.8, "the_same_with_no_atom_moved_eV": 3.57, "element_as": "O₂ molecules", "change_of_net_moment_muB": 0.3}, "structure": {"cell": {"a": 5.612, "b": 9.569, "c": 14.219, "beta": 93.4}, "sites": [["Sr", "4e", 0, 0.0079, 0.25], ["Sr", "8f", 0.0156, 0.3337, 0.6003], ["Ir", "4a", 0, 0, 0], ["Ir", "8f", 0.021, 0.336, 0.1538], ["O", "4e", 0, 0.4953, 0.25], ["O", "8f", 0.0773, 0.1491, 0.094], ["O", "8f", 0.1738, 0.0939, 0.8999], ["O", "8f", 0.1972, 0.403, 0.455], ["O", "8f", 0.231, 0.2644, 0.2646]], "relaxed_in": "r²SCAN", "starting_structure": "a calculated one from the Materials Project"}, "ground_state": {"method": "r²SCAN", "program": "dft", "energy_above_hull_meV_per_atom": 36, "magnetic_order": "ferromagnetic"}, "notes_on_the_results": {"notes": ["Of the sites that DFT relaxed, the cheapest is O5.", "Relaxing moves the nearest atoms: 2 Ir by 0.07 to 0.29 Å inwards.", "A learned potential (PET-OMat) gave DFT its first guesses, and found no other low minimum by pushing the atoms around this vacancy. Also relaxed: O1 from its first guess, 0.30 eV higher (its largest move is Ir's 0.21 Å); O1 from a pushed guess, 0.32 eV higher (its largest move is O's 0.48 Å and its shortest new contact is O–Sr at 2.70 Å); O2, 0.38 eV higher (its largest move is O's 0.45 Å and its shortest new contact is Ir–Ir at 3.20 Å); O3 from its first guess, 0.45 eV higher; O4, 0.47 eV higher; O3 from the undistorted crystal, 0.47 eV higher. That comparison is only on the relaxation's coarser k-points.", "The remaining notes are on the crystal's structure and ground state.", "The crystal lies 36 meV per atom above another structure of this formula, one built by analogy with a form of CaIrO₃, in space group Cmcm.", "The ground state leaves out spin–orbit coupling, which is strong on Ir, and can change or remove the moments, and with them the order and any gap.", "A further run with spin–orbit coupling ended with markedly other moments than the ground state's, which may or may not be the coupling's doing."]}, "run_times": {"this_property": ["The learned potential PET-OMat, relaxations of a supercell with a vacancy (89 atoms, 5 defect positions): 3.0 min on 16 vCPUs (AMD EPYC).", "r²SCAN relaxation in a fixed cell, 10 runs (18 k-points, spin-polarised): from 4.2 min (90 atoms, 6 steps) to 8.3 min (89 atoms, 12 steps) on 16 vCPUs (AMD EPYC), summing to 63 min.", "r²SCAN single point, 9 runs (spin-polarised): from 22 s (30 atoms, 54 k-points) to 4.3 min (89 atoms, 18 k-points) on 16 vCPUs (AMD EPYC), summing to 22 min.", "r²SCAN single point, 2 runs (128 k-points, spin-polarised): 7.7 min (89 atoms) and 8.6 min (90 atoms) on 32 vCPUs (AMD EPYC).", "Together these used 32 vCPU-hours.", "Its runs, timed or not, include those on the perfect crystal, but not any shared ones behind its element's energy."]}}